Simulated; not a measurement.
{"formula": "CaCo2Ga3", "space_group": "Cmcm", "property": "plasma frequency and Fermi velocity", "method": {"name": "r²SCAN", "program": "The DFT code and BoltzTraP2 26.3.1", "known_error": "In our tests on 28 metals, its plasma frequencies missed the measured ones by 13% in the median and were mostly too high, most of all in the magnets Fe and FeSn, at 1.7 and 2.6 times the measured."}, "notes": ["BoltzTraP2 interpolated the bands from 252 irreducible k-points. The sums over the Fermi surface are at 300 K, without spin–orbit coupling. The plasma frequency is Drude's, unscreened. All electrons are taken to have one mean free path λ, which isn't calculated. Correlations that make electrons heavier are left out.", "These are the figures of the magnetic order that is given, and can change much with that order.", "The remaining notes are on the crystal's structure and ground state.", "r²SCAN puts the magnetic metals Cr, Fe and Co too low in energy beside many of their compounds, so one that has been made can seem unstable, most of all where that element is among its competing phases.", "r²SCAN can give a metal moments that are too large, or that the real one lacks, and can choose the wrong order."], "structure": {"cell": {"a": 9.813, "b": 8.093, "c": 4.949}, "sites": [["Ca", "4c", 0, 0.1635, 0.25], ["Co", "8e", 0.2862, 0, 0], ["Ga", "4c", 0, 0.5574, 0.25], ["Ga", "8g", 0.1922, 0.7724, 0.25]], "relaxed_in": "r²SCAN", "starting_structure": "a calculated one from the Materials Project"}, "values": {"plasma_frequency_eV": 1.8, "rms_fermi_velocity_1e5_m_per_s": 1.91, "resistivity_times_mean_free_path_1e-16_ohm_m2": 32.1, "lowest_plasma_frequency_eV": 1.41, "highest_plasma_frequency_eV": 2.37, "resistivity_times_mean_free_path_along_best_axis_1e-16_ohm_m2": 20.6, "resistivity_times_mean_free_path_along_worst_axis_1e-16_ohm_m2": 46.3}, "ground_state": {"method": "r²SCAN", "program": "dft", "energy_above_hull_meV_per_atom": 25, "magnetic_order": "antiferromagnetic"}, "notes_on_the_results": {"notes": ["The plasma frequency is 2.37 eV along b, 1.47 along c and 1.41 along a, with a root mean square of 1.80.", "The resistivity times λ is 20.6 × 10⁻¹⁶ Ω m² along b, 42.5 along a and 46.3 along c, with a harmonic mean of 32.1."]}, "run_times": {"this_property": ["r²SCAN single point with band energies, 5 runs (24 atoms, 216 k-points, spin-polarised): from 47 s (bands at 45 k-points) to 2.1 min (bands at 320 k-points) on 16 vCPUs (AMD EPYC), summing to 7.3 min.", "BoltzTraP2, band interpolation and Boltzmann transport, 3 runs (24 atoms, 18 bands): from 4 s (45 irreducible k-points) to 4 s (252 irreducible k-points) on 4 vCPUs (AMD EPYC), summing to 12 s.", "Together these used 2.0 vCPU-hours."]}}